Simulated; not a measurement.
{"formula": "Ba2NiRuO6", "space_group": "P6_3/mmc", "property": "Bader charges", "method": {"name": "r²SCAN+U (U = 2.4 eV on Ni), with Bader's analysis of the density", "program": "our DFT code", "known_error": "In our tests on over 100 crystals, our DFT code's and VASP's mean charges of an element differed by 0.01 e in the median, and by about 0.3 e at most, in perchlorates, where our DFT code's match a calculation with all the electrons."}, "notes": ["Sites are numbered by element in the order of the structure's list, and are given only where an element's atoms differ by 0.05 e or more.", "A Bader charge is not an oxidation state: in a salt it's usually smaller, and in an alloy it also counts how the atoms share the space.", "Our own script averages the atoms' charges, and gives any maximum of the density on a bond between two like atoms of a non-metal or metalloid to those atoms.", "Electrons between the atoms, as in an electride, count as an atom's unless the density has a maximum there.", "The remaining notes are on the crystal's structure and ground state.", "r²SCAN+U can choose the wrong magnetic order, or give one to a crystal that really has none."], "caution": "The crystal's structure or ground state is in some doubt; see the notes after the results.", "values": {"mean_charges_e": {"Ba": 1.61, "Ni": 1.43, "Ru": 2.04, "O": -1.11}, "charges_of_unlike_sites_e": {"O1": -1.15, "O2": -1.09, "O3": -1.11}, "mean_basin_volumes_Å3": {"Ba": 21.3, "Ni": 8.2, "Ru": 9.6, "O": 12.1}}, "structure": {"cell": {"a": 5.696, "c": 18.943}, "sites": [["Ba", "2a", 0, 0, 0], ["Ba", "2c", "1/3", "2/3", 0.25], ["Ba", "4f", "1/3", "2/3", 0.6193], ["Ni", "4f", "1/3", "2/3", 0.058], ["Ru", "4e", 0, 0, 0.1775], ["O", "6g", 0.5, 0, 0], ["O", "6h", 0.8511, 0.7022, 0.25], ["O", "12k", 0.1643, 0.3286, 0.1257]], "relaxed_in": "r²SCAN+U (U = 2.4 eV on Ni)", "starting_structure": "a calculated one from the Materials Project"}, "ground_state": {"method": "r²SCAN+U", "program": "our DFT code", "energy_above_hull_meV_per_atom": 55, "magnetic_order": "antiferromagnetic", "kind_of_order_is_decided_in_this_method": false}, "notes_on_the_results": {"notes": ["The remaining notes are on the crystal's structure and ground state.", "Another structure of this formula, one from Alexandria in space group Fm-3m, lies 33 meV per atom below the crystal.", "The magnetic order is undecided, since the lowest states are too close to rank with confidence.", "The Ru ions lie on a symmetry axis and, by a rough count from the net moment, may have their d level partly filled, and no run started from a Jahn–Teller distortion that alternates from ion to ion. So r²SCAN+U could have missed a gap that needs such a distortion, or an order of the orbitals or charges.", "The ground state's Fermi level lies about 0.8 eV below a gap of about 0.4 eV, with 4 holes between them for every 40 atoms.", "The crystal comes out as a metal with its U, which suits insulators: a U favours moments, and an order of charges or orbitals that would open a gap can be missed.", "The ground state leaves out spin–orbit coupling, which is strong on Ru, and can change or remove the moments, and with them the order and any gap."]}, "run_times": {"this_property": ["Our DFT code, r²SCAN+U single point with Bader charges (40 atoms, 243 k-points, spin-polarised): 3.2 min on 16 vCPUs (Intel Xeon)."]}}